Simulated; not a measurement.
{"material": "amorphous Hf₄₈Ti₂₂Al₁₅La₁₅ oxide", "family": "amorphous high-κ oxides", "design": {"base": "Hf", "second": "La", "second_percent": 15, "third": "Ti", "third_percent": 22, "fourth": "Al", "fourth_percent": 15, "nitrogen": 0}, "nominal_atomic_percent": {"Al": 5.26, "Hf": 16.84, "La": 5.26, "O": 64.91, "Ti": 7.72}, "method": "One cell of this glass, which learned potentials quenched from the melt and DFT then relaxed. One cell's values scatter about the glass's. Springs kept the hot anions from pairing. So fast a quench leaves more disorder than a real glass has, and the composition may really crystallise or unmix. VASP then calculated the cells in r²SCAN+rVV10 at one k-point, without spin. A cell counts as relaxed if no force is over 0.15 eV/Å. A learned potential proposes how the ions follow a strain or a field, and directions in which it slides are pinned. That can leave one cell's modulus a fifth too high. The moduli are Voigt's averages, an upper bound. Neighbours are counted within 1.32 times the cation's usual distance to its three nearest anions, and their means are over the cations. The mean bond length averages each kind of bond's median. The formation energy is from the elements' crystals and molecules, whose runs had their own cutoff and k-meshes, with no correction. The electrons' responses are plain r²SCAN's. The spectrum is of independent electrons on a finer mesh, with the empty bands raised by HSE06's shift. Tauc's line is fitted where α is 30,000 to 200,000 per cm, and no gap is given where it ends well below the cells' lowest transitions. The index is at 633 nm, from ε∞ in a finite field, with that spectrum's dispersion.", "check_against_measurements": {"summary": "Against measurements on dense films and bulk glasses of oxides and oxynitrides, this method's mean error, and its root-mean-square error in a change, were: density 1% low and 5% (45 cases); Young's modulus 18% low and 21% (29 cases); index 1% high and 3% (34 cases); dielectric constant κ 3% low and 37% (76 cases); Tauc gap 13% low and 23% (31 cases, and 1 with no value). Over amorphous materials of all sorts, they were 1% high and 2% for 50 bond lengths, and 1% high and 13% for 53 coordination numbers. No formation energy or thermal conductivity was compared.", "properties": {"density": {"bar": "met", "least_change_taken_as_resolved": "12%"}, "Young's modulus": {"bar": "missed, with an error in a change of 21% (23% among films), against a bar of 11% and 64% for predicting no change", "least_change_taken_as_resolved": "26%"}, "refractive index": {"bar": "missed, with an error in a change of 4.1% among films, against a bar of 3.5% and 19% for predicting no change", "least_change_taken_as_resolved": "7%"}, "dielectric constant κ": {"bar": "missed, with an error in a change of 37% (45% among films), against a bar of 15% and 90% for predicting no change", "least_change_taken_as_resolved": "57%"}, "Tauc gap": {"bar": "missed, with an error in a change of 23%, against a bar of 9% and 39% for predicting no change", "least_change_taken_as_resolved": "26%"}, "mean bond length": {"bar": "missed, with an error in a change of 2.7% among films, against a bar of 2% and 22% for predicting no change", "least_change_taken_as_resolved": "4%"}, "mean coordination number": {"bar": "missed, with an error in a change of 13% (15% among films), against a bar of 10% and 69% for predicting no change", "least_change_taken_as_resolved": "17%"}}}, "atoms_in_the_cell": {"Al": 6, "Hf": 17, "La": 6, "O": 66, "Ti": 7}, "density_g_per_cm3": 7.041, "youngs_modulus_gpa": 120.097, "mean_coordination": 5.944, "mean_bond_length_angstrom": 2.119, "formation_energy_ev_per_atom": -3.617, "bulk_modulus_gpa": 105.533, "shear_modulus_gpa": 45.827, "failures": [], "structure_from_the_learned_potential": {"cubic_cell_side_angstrom": 10.869, "positions_angstrom": {"Al": [[0.116, 10.262, 2.485], [10.601, 5.432, 3.0], [1.214, 0.228, 8.694], [1.881, 2.254, 6.323], [5.822, 5.646, 6.179], [5.052, 3.449, 10.734]], "Hf": [[10.45, 7.956, 0.817], [2.71, 7.75, 2.953], [6.202, 6.012, 9.11], [2.697, 4.838, 4.781], [8.174, 3.636, 4.465], [3.222, 7.904, 6.054], [3.944, 7.814, 10.808], [9.711, 1.02, 0.228], [5.321, 4.701, 2.915], [6.872, 9.121, 0.553], [7.709, 7.087, 3.193], [6.879, 1.35, 1.762], [0.588, 2.468, 2.938], [4.72, 10.499, 8.464], [3.424, 4.661, 8.127], [6.757, 8.918, 6.626], [5.678, 9.697, 3.668]], "La": [[5.096, 1.839, 5.523], [8.646, 4.606, 0.547], [10.691, 8.218, 5.359], [2.067, 4.599, 0.56], [7.348, 2.556, 8.267], [3.368, 0.453, 0.918]], "O": [[5.571, 4.573, 7.604], [7.353, 0.357, 3.609], [4.098, 5.952, 5.958], [8.017, 10.771, 0.71], [8.578, 7.911, 1.47], [6.878, 10.007, 8.307], [5.32, 1.881, 0.565], [0.977, 4.12, 5.995], [2.076, 9.284, 4.614], [2.475, 8.387, 9.657], [8.649, 8.773, 9.782], [10.07, 10.091, 4.037], [8.141, 2.384, 0.571], [2.974, 0.74, 6.143], [9.484, 2.064, 4.679], [0.703, 8.404, 2.495], [5.015, 9.683, 10.308], [10.852, 7.289, 9.806], [8.944, 0.967, 9.109], [2.441, 6.459, 7.675], [0.645, 1.166, 10.085], [8.294, 5.978, 9.271], [1.598, 8.737, 6.996], [3.685, 3.422, 9.668], [6.512, 4.194, 10.047], [6.248, 8.202, 2.295], [10.68, 5.931, 1.31], [4.199, 6.07, 9.534], [8.767, 8.369, 7.207], [2.642, 6.774, 1.099], [6.643, 5.4, 4.636], [10.141, 1.134, 2.205], [10.763, 9.909, 8.428], [3.763, 5.958, 3.3], [10.631, 6.62, 7.413], [3.233, 3.412, 6.523], [6.46, 6.926, 7.225], [3.534, 9.035, 1.636], [6.073, 7.395, 10.563], [9.715, 3.589, 8.138], [9.649, 3.933, 2.898], [2.911, 0.116, 9.135], [8.611, 10.741, 6.442], [4.588, 8.842, 7.272], [1.817, 6.792, 4.798], [1.488, 1.922, 4.62], [1.614, 0.274, 2.71], [4.316, 8.319, 4.342], [1.257, 4.56, 3.251], [9.135, 4.863, 5.762], [4.488, 4.441, 1.166], [7.199, 2.76, 5.971], [5.835, 10.399, 5.609], [4.143, 3.576, 4.104], [7.291, 8.441, 4.663], [6.677, 2.98, 3.109], [7.121, 5.493, 2.141], [4.159, 0.368, 3.671], [9.633, 6.666, 3.803], [1.415, 4.265, 8.895], [10.513, 3.251, 10.817], [10.601, 9.979, 0.756], [0.924, 1.68, 7.664], [5.406, 1.422, 7.929], [1.991, 2.565, 1.571], [5.732, 10.528, 1.744]], "Ti": [[10.457, 4.803, 6.912], [8.824, 0.412, 4.716], [1.356, 7.662, 8.446], [0.27, 2.887, 9.119], [8.926, 10.191, 8.296], [9.261, 7.376, 8.723], [2.514, 0.17, 4.413]]}}, "structure_relaxed_by_dft": {"cubic_cell_side_angstrom": 10.853, "positions_angstrom": {"Al": [[0.109, 10.25, 2.486], [10.581, 5.42, 2.986], [1.222, 0.206, 8.683], [1.883, 2.245, 6.321], [5.806, 5.638, 6.174], [5.04, 3.445, 10.713]], "Hf": [[10.433, 7.952, 0.812], [2.703, 7.74, 2.946], [6.194, 6.002, 9.093], [2.693, 4.824, 4.775], [8.158, 3.646, 4.448], [3.208, 7.894, 6.049], [3.95, 7.798, 10.794], [9.704, 1.026, 0.231], [5.304, 4.691, 2.909], [6.871, 9.104, 0.551], [7.692, 7.076, 3.187], [6.873, 1.347, 1.756], [0.574, 2.468, 2.949], [4.724, 10.474, 8.446], [3.413, 4.666, 8.111], [6.745, 8.898, 6.606], [5.663, 9.678, 3.658]], "La": [[5.098, 1.837, 5.508], [8.633, 4.603, 0.526], [10.667, 8.2, 5.338], [2.068, 4.588, 0.546], [7.34, 2.557, 8.26], [3.358, 0.455, 0.919]], "O": [[5.567, 4.556, 7.589], [7.328, 0.363, 3.611], [4.083, 5.942, 5.963], [8.015, 10.754, 0.718], [8.562, 7.903, 1.473], [6.878, 9.982, 8.301], [5.305, 1.884, 0.573], [0.971, 4.12, 5.989], [2.069, 9.273, 4.609], [2.477, 8.374, 9.647], [8.635, 8.748, 9.782], [10.048, 10.075, 4.034], [8.119, 2.385, 0.546], [2.976, 0.736, 6.142], [9.478, 2.072, 4.662], [0.698, 8.401, 2.496], [5.014, 9.655, 10.291], [10.842, 7.269, 9.795], [8.943, 0.957, 9.093], [2.429, 6.465, 7.666], [0.655, 1.146, 10.07], [8.281, 5.969, 9.247], [1.599, 8.752, 6.983], [3.67, 3.426, 9.654], [6.495, 4.185, 10.026], [6.231, 8.182, 2.29], [10.661, 5.925, 1.301], [4.188, 6.076, 9.502], [8.751, 8.356, 7.191], [2.638, 6.764, 1.102], [6.621, 5.392, 4.627], [10.112, 1.132, 2.21], [10.75, 9.862, 8.438], [3.767, 5.956, 3.302], [10.622, 6.613, 7.396], [3.225, 3.412, 6.508], [6.45, 6.915, 7.215], [3.536, 9.027, 1.639], [6.076, 7.373, 10.553], [9.701, 3.584, 8.132], [9.631, 3.921, 2.886], [2.916, 0.103, 9.127], [8.604, 10.73, 6.433], [4.589, 8.823, 7.251], [1.813, 6.785, 4.792], [1.484, 1.918, 4.627], [1.601, 0.285, 2.713], [4.303, 8.31, 4.338], [1.247, 4.55, 3.253], [9.112, 4.872, 5.755], [4.485, 4.454, 1.151], [7.207, 2.754, 5.957], [5.823, 10.388, 5.605], [4.125, 3.557, 4.083], [7.281, 8.423, 4.658], [6.66, 2.968, 3.112], [7.128, 5.465, 2.145], [4.151, 0.369, 3.655], [9.619, 6.651, 3.793], [1.408, 4.263, 8.873], [10.504, 3.22, 10.808], [10.59, 9.97, 0.754], [0.921, 1.661, 7.656], [5.409, 1.419, 7.926], [1.981, 2.564, 1.573], [5.734, 10.51, 1.739]], "Ti": [[10.435, 4.801, 6.906], [8.805, 0.423, 4.705], [1.346, 7.677, 8.434], [0.278, 2.87, 9.105], [8.91, 10.178, 8.276], [9.252, 7.368, 8.704], [2.512, 0.17, 4.408]]}}, "run_times": ["melt and quench on the learned potential PET-MAD-S 1.6 (with VASP's single points, to correct its pressure), 6 runs (100 to 102 atoms): 7,456 to 8,386 s each on 4 vCPUs (AMD EPYC).", "r²SCAN+rVV10 relaxation in VASP, 6 runs (100 to 102 atoms): 402 to 1,890 s each on 16 vCPUs (AMD EPYC, Intel Xeon).", "r²SCAN response to a field in VASP, 4 runs (100 to 102 atoms): 2,448 to 4,290 s each on 16 vCPUs (AMD EPYC).", "r²SCAN+rVV10 force constants in VASP, 4 runs (100 to 102 atoms): 914 to 1,208 s each on 16 vCPUs (AMD EPYC).", "r²SCAN+rVV10 elastic constants in VASP, 6 runs (100 to 102 atoms): 1,167 to 3,709 s each on 16 vCPUs (AMD EPYC, Intel Xeon).", "HSE06 levels in VASP, 4 runs (100 to 102 atoms): 243 to 619 s each on 16 vCPUs (AMD EPYC).", "r²SCAN optical spectrum in VASP, 4 runs (100 to 102 atoms): 1,079 to 1,253 s each on 16 vCPUs (AMD EPYC).", "r²SCAN response to a field in VASP (again, by damped steps, as the Born charges had missed their sum rule) (100 atoms): 2,214 s on 16 vCPUs (AMD EPYC)."]}